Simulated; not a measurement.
{"step": "SiHCl3* → SiHCl2* + Cl*", "covered_by": "Cl*, 12 in the cell, or 8.9 a nm²", "face": "Mo₃Si(110)", "about": "Part of a network of reactions for the thermal atomic layer deposition of Mo3Si on itself. The slab was cut from the crystal at rev-vdW-DF2's lattice (a = 4.891 Å), and is 6.7 Å thick, with its lowest 44% of atoms held and Si outermost. In rev-vdW-DF2 it had the lowest surface energy of 15 endings of 5 low-index faces that aren't polar, each in its smallest cell, at chemical potentials midway between those of the film's equilibria with its two neighbouring solids. In rev-vdW-DF2's tests of this slab with Cl, CO and an adatom, a finer k-mesh than the energies' moved an energy of adsorption by up to 0.008 eV (0.5%), a wider cell (where the site was the same) by 0.005 eV (0.3%), and more held layers by 0.05 eV (3.1%), where the percentages are of those energies' mean size.", "method": "Plane-wave PAW DFT in our DFT code. rev-vdW-DF2 made the structures and vibrations, from starts that learned potentials proposed, and r²SCAN+rVV10, optB88-vdW and RPBE are single points on those structures. optB88-vdW is close kin to rev-vdW-DF2, so their agreement shows little. RPBE has no dispersion, so it binds large fragments too weakly, to the slab and to each other. A star marks what is adsorbed. Energies are electronic, with no zero-point energy unless they say so. PET-MAD ran with D3 dispersion. The slab is Mo48Si24, with its lowest 32 atoms held, in a cell of 1.35 nm² by 25 Å, with a dipole correction. Its k-mesh is 2×2 shifted for structures and 3×3 shifted for energies, which are extrapolated from a Gaussian smearing of 0.2 eV. Each energy had a search for lower electronic states. rev-vdW-DF2's also tested for a magnet, and the other methods have spin only where it found one. In a bond or a structure the slab's atoms are marked (s) and the layer's (l), and z is from the slab's highest atom under the layer alone. Atoms count as bonded within 1.22 times the sum of their covalent radii plus 0.1 Å, and hollows of different stacking aren't told apart. Wavenumbers are with the slab held still, so by the reduced mass the stretch of a bond to one of its atoms is too low, by up to about half where that atom is much the lighter. The layer is held still too, so the stretch of a heavy atom's bond to one of its light atoms can be several times too low. The layer's copies are spectators, and whatever the equation names is added to them. Every structure has that same count, which stay whole on the slab but are arranged anew, and its energy is taken against the layer alone, as its own search arranged it, which needn't be the lowest way. What is added can squeeze the spectators into the rest of a small cell, which can cost more than on a wide face at this coverage. Only a metal atom that is added, bare or in a complex, may bond to spectators, and not if one of its ligands is their like. Any other bond to one counts as another species, and so as another step. Whether such a layer would form, or last at a process's temperature, isn't tested here. Each reactant and product is at its lowest found, in a cell of its own with the whole layer. But SiHCl3* was sought by landing the free molecule, so a lower form may lie behind a barrier. A path may pass through such a form, and the values still count from the given one.", "the_layer_alone_in_rev-vdW-DF2": {"copies_by_their_bonds": {"Cl to 1 Mo": 4, "Cl to 1 Si": 4, "Cl to 1 Mo and 1 Si": 4}}, "search": "The learned potential PET-MAD began 36 scans and 80 guesses with the bonds half made, tried tops in 176 further arrangements of the spectators, and refined the lowest. DFT tried 2 of its lowest paths, and a lower one may exist. Moves between sites, of the spectators too, are taken to be faster than the step.", "known_errors": ["Against 15 barriers of small molecules on Ru, Rh, Ir and NiAl, derived from measurements (three are those of functionals that match molecular beams, one of them RPBE), the mean absolute error was 0.41 eV (46% of the mean size) in rev-vdW-DF2, 0.50 (55%) in r²SCAN+rVV10, 0.35 (39%) in optB88-vdW and 0.16 (18%) in RPBE. On average rev-vdW-DF2 put the 7 from the gas 0.56 eV (77%) too low, the 5 splittings on the surface 0.29 eV (31%) too low and the 3 recombinations 0.28 eV (22%) too high. In rev-vdW-DF2, 29 differences between them of over 0.2 eV (0.87 on average) were 58% off, and 86% had the right sign. So rev-vdW-DF2 missed our pass mark (0.2 eV and 25%, with differences under 50% off and 85% right in sign). RPBE met it. Trends between faces are barely tested. No measured case had a halogen, a precursor or a large ligand, or was on Mo or a silicide.", "That check is of clean faces. Among spectators only two values were checked, water's binding among O on Ru and CO's barrier to burning among O on Rh (with 0.44 of a layer, against the measured 0.5), and the mean absolute error was 0.18 eV (20% of the mean size) in rev-vdW-DF2, 0.33 (37%) in r²SCAN+rVV10, 0.18 (21%) in optB88-vdW and 0.27 (30%) in RPBE. These are too few for a pass.", "A lower arrangement may exist. A fragment that is no step's reactant has seldom had such a start.", "Of 161 random states and tops on covered faces, a search twice as long from another seed found one lower by over 0.1 eV for 29 (18%), by 1.12 eV at most, and only a higher one for 25. It found one for 1 of the 2 that had none.", "In 14 random cases with no spin in the narrower cells, VASP's r²SCAN+rVV10 gave the saddles' heights over their two ends within 0.008 eV of this program's on average (1.0% of their mean size), and 0.04 eV at worst."], "outcome": "The top is a saddle that was converged on DFT's forces, with a negative curvature along its mode. DFT relaxations from its two sides gave the structures before and after it. Those could stop at 0.05 eV/Å, so either may be a shelf and no true minimum. It's the highest point of a path of several stages, not all of which DFT followed. The saddle's mode hardly changes the reacting Cl–Si distance, so it's mainly another motion, such as a turn, a slide or an approach to the slab.", "top_above_the_reactants_eV": {"covered": {"rev-vdW-DF2": 3.19, "r²SCAN+rVV10": 3.55, "optB88-vdW": 3.42, "RPBE": 4.89, "range": "1.70 eV, 45% of their mean size (0.36 eV without RPBE)"}, "clean": {"rev-vdW-DF2": 0.01, "r²SCAN+rVV10": 0.0, "optB88-vdW": 0.02, "RPBE": 0.08}}, "top_above_the_free_molecule_eV": {"covered": {"rev-vdW-DF2": 2.89, "r²SCAN+rVV10": 3.14, "optB88-vdW": 3.04, "RPBE": 5.0, "range": "2.11 eV, 60% of their mean size (0.25 eV without RPBE)", "signs": "agree"}, "clean": {"rev-vdW-DF2": -0.48, "r²SCAN+rVV10": -0.51, "optB88-vdW": -0.54, "RPBE": 0.29}}, "top_above_the_products_eV": {"covered": {"rev-vdW-DF2": 1.2, "r²SCAN+rVV10": 1.38, "optB88-vdW": 1.15, "RPBE": 0.95, "range": "0.43 eV, 37% of their mean size (0.23 eV without RPBE)"}, "clean": {"rev-vdW-DF2": 1.02, "r²SCAN+rVV10": 0.93, "optB88-vdW": 0.92, "RPBE": 0.84}}, "reaction_energy_eV": {"covered": {"rev-vdW-DF2": 1.99, "r²SCAN+rVV10": 2.17, "optB88-vdW": 2.27, "RPBE": 3.94, "range": "1.95 eV, 75% of their mean size (0.28 eV without RPBE)", "signs": "agree"}, "clean": {"rev-vdW-DF2": -1.01, "r²SCAN+rVV10": -0.93, "optB88-vdW": -0.89, "RPBE": -0.76}}, "rise_of_the_top_from_the_clean_face_eV": {"rev-vdW-DF2": 3.37, "r²SCAN+rVV10": 3.65, "optB88-vdW": 3.57, "RPBE": 4.71, "range": "1.34 eV, 35% of their mean size (0.28 eV without RPBE)", "signs": "agree"}, "rates": {"about": "By transition-state theory, at kT/h over the highest in free energy of the top and the two sides, with no tunnelling, diffusion or count of equivalent paths. Where two fragments meet, a constant is per site, and is to be multiplied by both coverages. The adsorbate's atoms vibrate harmonically on a rigid slab, with imaginary modes and those under 50 cm⁻¹ raised to that, which understates the entropy of what is loosely bound. They leave out the layer's own vibrations and the entropy of its arrangements.", "°C": [200, 300, 400], "forward": {"rev-vdW-DF2_zero_point_change_to_the_top_eV": -0.04, "rev-vdW-DF2_prefactor_over_the_top_at_300_°C_per_s": "3.2e+10", "log10_rate_constant_per_s": {"rev-vdW-DF2": [-23.0, -17.2, -13.0], "r²SCAN+rVV10": [-26.8, -20.3, -15.7], "optB88-vdW": [-25.4, -19.2, -14.7], "RPBE": [-41.1, -32.1, -25.8], "range": [18.1, 14.9, 12.8], "range_without_RPBE": [3.8, 3.1, 2.7]}}, "backward": {"rev-vdW-DF2_zero_point_change_to_the_top_eV": -0.04, "rev-vdW-DF2_prefactor_over_the_top_at_300_°C_per_s": "3.1e+12", "log10_rate_constant_per_s": {"rev-vdW-DF2": [0.1, 2.3, 3.8], "r²SCAN+rVV10": [-1.8, 0.7, 2.5], "optB88-vdW": [0.6, 2.7, 4.2], "RPBE": [2.7, 4.5, 5.7], "range": [4.5, 3.8, 3.2], "range_without_RPBE": [2.4, 2.0, 1.7]}}, "from_the_gas": {"about": "Of an ideal gas that is trapped at every collision, and then either leaves or takes this step, on 15 sites a nm². It assumes a free way to where the path begins, which may be a ready hole in the layer, so the real chance may be orders of magnitude lower.", "collisions_per_site_and_s_at_10_Pa": [6900.0, 6300.0, 5800.0], "log10_chance_per_collision_if_the_way_in_is_free": {"rev-vdW-DF2": [-36.4, -30.9, -27.0], "r²SCAN+rVV10": [-39.0, -33.1, -28.8], "optB88-vdW": [-37.9, -32.1, -28.1], "RPBE": [-58.9, -49.4, -42.8], "range": [22.5, 18.5, 15.8], "range_without_RPBE": [2.6, 2.2, 1.8]}}}, "in_rev-vdW-DF2": {"apart": {"SiHCl3*": "it lies clear of the slab", "Cl*": "Cl to 1 Mo", "SiHCl2*": "Si to 1 Mo and 1 Si; H to 1 Mo; Cl to 1 Mo"}, "along_the_path": {"before": {"eV_against_the_top_on_the_structures_mesh": -0.73, "parting_Cl1–Si2_Å": 2.16, "bonded": "Si to 1 Mo; H to 1 Mo"}, "top": {"eV_against_the_top_on_the_structures_mesh": 0.0, "parting_Cl1–Si2_Å": 3.21, "bonded": "Cl to 1 Mo and 1 Si; Si to 1 Mo; H to 1 Mo"}, "after": {"eV_against_the_top_on_the_structures_mesh": -0.33, "parting_Cl1–Si2_Å": 3.33, "bonded": "Cl to 1 Mo and 1 Si; Si to 1 Mo and 1 Si; H to 1 Mo"}}, "at_the_top": {"bonds_to_the_slab_Å": {"Cl1–Si(s)": [2.17], "Cl1–Mo(s)": [2.62], "Si2–Mo(s)": [2.45], "H3–Mo(s)": [1.75]}, "own_bonds_Å": {"Si2–H3": 1.86, "Si2–Cl4": 2.1, "Si2–Cl5": 2.06}, "bader_charge_e": -0.76, "bader_charges_e": {"Cl1": -0.66, "Si2": 1.6, "H3": -0.33, "Cl4": -0.69, "Cl5": -0.69}, "work_function_eV": {"the_layer_alone": 5.84, "with_it": 5.5}, "wavenumbers_cm-1": "50 80 108 140 149 168 190 230 246 283 418 478 519 793 1732", "to_the_nearest_spectators_Å": ["H3–Cl(l) 2.79", "Cl1–Cl(l) 3.04", "Cl1–Cl(l) 3.14"], "structure_Å": "Cl1 0.00 0.00 1.36; Si2 2.73 1.63 1.84; H3 4.01 2.71 1.06; Cl4 2.47 -0.05 3.08; Cl5 2.48 3.04 3.32; Mo(s) -1.45 -0.43 -0.78; Si(s) 1.06 -1.10 -0.19; Mo(s) 3.39 2.12 -0.46; Cl(l) 6.71 2.34 1.64; Cl(l) -2.39 1.77 2.04; Cl(l) 0.79 -3.03 1.42"}}, "notes": ["SiHCl3* is bound differently on the clean face (H to 1 Mo), so the two faces' values are of unlike states.", "On the clean face, the reactants are still whole on both sides of the saddle, so it only changes how they're bound.", "The two faces' tops are bound in unlike ways, so their difference includes a change of path.", "In RPBE the reactant lies above the free molecule at this structure, so barriers and rates from that state mean little there."], "doubts": ["Some of these results are doubtful; see the notes after them."], "notes_on_the_results": {"doubts": ["On a rigid slab the saddle has no imaginary mode, so its lowest one is left out of the rates.", "The top, with the layer, moves an atom of the slab by about 1.41 Å, so it doesn't simply lie on the face as that was cut."]}, "run_times": ["a search for a fragment's layers with the learned potential PET-MAD (92 atoms): 3,029 s on 16 vCPUs (AMD EPYC).", "anneals by molecular dynamics, and relaxations with a learned potential, and not DFT (84 atoms): 100 s on one shared H100.", "relaxations with a learned potential, and not DFT (84 atoms): 2 s on one shared H100.", "rev-vdW-DF2 relaxation of a slab in our DFT code, 5 runs (84 atoms): 75 to 274 s each on 16 vCPUs (AMD EPYC, Intel Xeon).", "rev-vdW-DF2 single point on a slab in our DFT code, with a search for lower electronic states, 4 runs (84 to 89 atoms): 36 to 475 s each on 16 vCPUs (AMD EPYC, Intel Xeon).", "a search for a fragment's poses with the learned potential PET-MAD (77 atoms): 608 s on 16 vCPUs (AMD EPYC).", "a search for a step's saddles with the learned potential PET-MAD, 2 runs (77 to 89 atoms): 1,051 to 3,002 s each on 16 vCPUs (AMD EPYC).", "a search for a fragment's poses among spectators with the learned potential PET-MAD (89 atoms): 426 s on 16 vCPUs (AMD EPYC).", "rev-vdW-DF2 search for a saddle and its ends in our DFT code, with the learned potential PET-MAD choosing the steps (89 atoms): 873 s on 16 vCPUs (AMD EPYC).", "r²SCAN+rVV10 single point on a slab in our DFT code, with a search for lower electronic states, 2 runs (84 to 89 atoms): 141 to 171 s each on 16 vCPUs (AMD EPYC).", "optB88-vdW single point on a slab in our DFT code, with a search for lower electronic states, 2 runs (84 to 89 atoms): 52 to 96 s each on 16 vCPUs (AMD EPYC, Intel Xeon).", "RPBE single point on a slab in our DFT code, with a search for lower electronic states, 2 runs (84 to 89 atoms): 41 to 47 s each on 16 vCPUs (AMD EPYC).", "rev-vdW-DF2 force constants of an adsorbate by finite differences in our DFT code (89 atoms): 486 s on 16 vCPUs (AMD EPYC)."]}